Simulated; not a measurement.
{"formula": "GaAlO3", "space_group": "Pna2_1", "property": "dielectric response", "method": {"name": "r²SCAN perturbation theory, at 0 K", "program": "dft", "known_error": "In our tests against measurements, in r²SCAN, electronic permittivities of main-group and closed-shell compounds were typically 4% too high (65 crystals), and static ones under 20 were 4% off (85, mostly measured at room temperature)."}, "notes": ["The indices and the reflectance, at normal incidence, hold well below the gap and above the vibrations, and the polarisability is by Clausius and Mossotti's relation. A single permittivity is a mean over directions, and the single index and the reflectance follow from the mean electronic permittivity. The principal indices are listed lowest first, and the birefringence is their spread.", "Tensors have x along a and y in the plane of a and b, and a Born tensor is that of the atom at its site's listed position, with a row for each direction of the field. An element's sites are numbered in the structure's order.", "The listed frequencies are harmonic, at Γ and transverse, with each degenerate set given once. Stability away from Γ wasn't calculated.", "The static permittivity is for a cell that keeps its shape, so it leaves out any part from a piezoelectric strain.", "The remaining notes are on the crystal's structure and ground state.", "The gap in r²SCAN is typically 20 to 30% too narrow, by our tests."], "values": {"static_permittivity": 14.5, "electronic_permittivity": 3.43, "ionic_permittivity": 11.1, "refractive_index": 1.85, "principal_refractive_indices": [1.833, 1.858, 1.864], "birefringence": 0.03, "reflectance_below_the_gap": 0.089, "electronic_polarisability_Å3_per_formula_unit": 5.09, "static_permittivity_tensor": [[15.5, 0, 0], [0, 13.6, 0], [0, 0, 14.4]], "electronic_permittivity_tensor": [[3.47, 0, 0], [0, 3.45, 0], [0, 0, 3.36]], "born_charges_e": [{"site": "Ga1", "mean": 2.9, "tensor": [[2.83, -0.18, 0.02], [0.17, 2.87, -0.05], [-0.06, -0.08, 2.99]]}, {"site": "Ga2", "mean": 3.1, "tensor": [[3.33, -0.11, -0.04], [-0.13, 3.14, 0.01], [0, -0.09, 2.82]]}, {"site": "Al1", "mean": 3.05, "tensor": [[3.11, 0.27, 0], [0.04, 3.16, 0.11], [0.13, 0.04, 2.88]]}, {"site": "Al2", "mean": 3.12, "tensor": [[3.09, 0.04, -0.03], [0.05, 3.01, 0.1], [-0.06, 0.23, 3.25]]}, {"site": "O1", "mean": -2.18, "tensor": [[-2.39, 0.06, 0.22], [0.09, -2.01, 0.11], [0.19, 0.1, -2.15]]}, {"site": "O2", "mean": -1.93, "tensor": [[-2.12, 0.15, -0.23], [0.1, -2.0, -0.41], [-0.21, -0.36, -1.68]]}, {"site": "O3", "mean": -2.04, "tensor": [[-1.95, -0.04, -0.08], [-0.15, -2.17, -0.16], [-0.04, -0.2, -1.99]]}, {"site": "O4", "mean": -1.99, "tensor": [[-1.99, 0.06, 0.18], [0.03, -2.02, 0.32], [0.23, 0.38, -1.94]]}, {"site": "O5", "mean": -1.96, "tensor": [[-1.99, 0, -0.18], [0.03, -2.04, -0.38], [-0.19, -0.41, -1.86]]}, {"site": "O6", "mean": -2.06, "tensor": [[-1.91, 0, -0.05], [-0.07, -1.95, 0.08], [-0.08, 0.12, -2.32]]}], "infrared_active_frequencies_cm-1": [100, 105, 129, 141, 147, 158, 160, 166, 185, 190, 194, 207, 208, 222, 230, 247, 247, 264, 268, 270, 274, 281, 284, 293, 296, 311, 317, 331, 337, 346, 349, 356, 356, 363, 377, 379, 384, 392, 412, 415, 420, 422, 428, 433, 438, 443, 455, 458, 466, 473, 483, 487, 488, 498, 524, 527, 530, 539, 550, 555, 557, 579, 580, 581, 606, 609, 633, 641, 647, 654, 668, 677, 681, 684, 700, 705, 715, 719, 728, 733, 735, 758, 760, 771, 776, 776, 839], "permittivity_that_each_adds": [0.34, 1.85, 0.44, 0.28, 0.02, 0.13, 0.09, 0.03, 0.28, 0.13, 0.0, 0.02, 0.05, 0.86, 0.53, 0.04, 0.32, 0.48, 0.06, 0.06, 0.03, 0.0, 0.26, 0.0, 0.03, 0.28, 0.14, 0.0, 0.01, 0.14, 0.64, 0.09, 0.0, 0.08, 0.01, 0.0, 0.01, 0.12, 0.05, 0.11, 0.03, 0.02, 0.04, 0.0, 0.0, 0.16, 0.0, 0.56, 0.3, 0.11, 0.12, 0.11, 0.07, 0.07, 0.2, 0.15, 0.11, 0.05, 0.0, 0.34, 0.01, 0.0, 0.03, 0.0, 0.07, 0.0, 0.1, 0.01, 0.0, 0.01, 0.08, 0.09, 0.0, 0.01, 0.0, 0.04, 0.01, 0.03, 0.0, 0.0, 0.0, 0.06, 0.07, 0.01, 0.0, 0.0, 0.0], "other_optical_frequencies_cm-1": [109, 139, 163, 184, 195, 213, 245, 265, 292, 301, 338, 360, 373, 418, 433, 438, 464, 499, 512, 531, 569, 585, 614, 634, 658, 692, 713, 748, 763, 781], "highest_polar_longitudinal_frequency_cm-1": 852}, "structure": {"cell": {"a": 4.94, "b": 8.513, "c": 9.063}, "sites": [["Ga", "4a", 0.1811, 0.1495, 0], ["Ga", "4a", 0.1848, 0.8421, 0.1862], ["Al", "4a", 0.1787, 0.4659, 0.2016], ["Al", "4a", 0.1888, 0.1576, 0.4093], ["O", "4a", 0.0175, 0.6793, 0.0592], ["O", "4a", 0.0301, 0.3359, 0.0597], ["O", "4a", 0.0372, 0.0126, 0.5605], ["O", "4a", 0.1491, 0.8308, 0.8223], ["O", "4a", 0.1511, 0.5073, 0.7909], ["O", "4a", 0.1685, 0.155, 0.7954]], "relaxed_in": "r²SCAN", "starting_structure": "a calculated one from the Materials Project"}, "ground_state": {"method": "r²SCAN", "program": "dft", "energy_above_hull_meV_per_atom": 30, "magnetic_order": "none"}, "notes_on_the_results": {"notes": ["Of the 11.1 that the ions add to the mean permittivity, 1.85 comes from the vibration at 105 cm⁻¹ (kinetic energy 49% O, 28% Al and 24% Ga). The lowest vibration that adds 0.1 or more is at 100 cm⁻¹ (58% Ga, 31% O and 11% Al), and adds 0.34. The polar vibrations' mean frequency, weighted by what each adds and taken over inverse squares, is 181 cm⁻¹.", "The lowest optical vibration's kinetic energy is 58% Ga, 31% O and 11% Al, and the highest one's 77% O and 19% Al."]}, "run_times": {"this_property": ["r²SCAN DFPT Γ-point phonons, permittivity and Born charges with their ground state (40 atoms, 24 k-points, further k-points of its own for the field's response): 2.5 min on 16 vCPUs (AMD EPYC)."]}}